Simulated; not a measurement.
{"formula": "C12H28BrN", "space_group": "I-4", "property": "electric field gradients and quadrupole couplings", "method": {"name": "r²SCAN+rVV10", "program": "dft", "known_error": "In our tests on 74 crystals, 83 quadrupole couplings of various elements lay typically 10% from the measured ones, and within 25% four times in five, though small ones can be far off."}, "notes": ["The gradients are for atoms at rest. Vzz is the tensor's principal value of largest size. A coupling is the size of eQVzz/h, for the isotope's tabulated quadrupole moment Q (Stone, IAEA, INDC(NDS)-0833, 2021). A site's number counts its element's sites in the structure's order.", "Our tests had no ²H, and no ¹⁴N in a molecule. Where water or a CH₃, NH₃ or NH₄ group turns, a measured coupling is an average, and can be far smaller.", "The remaining notes are on the crystal's structure and ground state.", "In a crystal of molecules, the gap in r²SCAN+rVV10 was typically 35 to 45% narrower than by G₀W₀ in our tests."], "caution": "Some of these results are doubtful; see the notes after them.", "structure": {"cell": {"a": 8.095, "c": 10.469}, "sites": [["C", "8g", 0.0911, 0.1185, 0.9131], ["C", "8g", 0.1329, 0.7597, 0.621], ["C", "8g", 0.2041, 0.2413, 0.9785], ["H", "8g", -0.0048, 0.1821, 0.8593], ["H", "8g", 0.0448, 0.8475, 0.5806], ["H", "8g", 0.0437, 0.8375, 0.1539], ["H", "8g", 0.0624, 0.6544, 0.6576], ["H", "8g", 0.1427, 0.3048, 0.0578], ["H", "8g", 0.1801, 0.1964, 0.2995], ["H", "8g", 0.1776, 0.6871, 0.9843], ["N", "2a", 0, 0, 0], ["Br", "2c", 0, 0.5, 0.25]], "relaxed_in": "r²SCAN+rVV10", "starting_structure": "a measured one from the Crystallography Open Database"}, "values": {"sites": {"C1": {"Vzz_1e21_V_per_m2": 4.01, "asymmetry": 0.17}, "C2": {"Vzz_1e21_V_per_m2": 0.72, "asymmetry": 0.81}, "C3": {"Vzz_1e21_V_per_m2": -1.01, "asymmetry": 0.97}, "H1": {"Vzz_1e21_V_per_m2": 2.71, "asymmetry": 0.09, "isotope": "2H", "quadrupole_coupling_size_MHz": 0.187, "highest_NQR_line_MHz": 0.145}, "H2": {"Vzz_1e21_V_per_m2": 2.84, "asymmetry": 0.03, "isotope": "2H", "quadrupole_coupling_size_MHz": 0.197, "highest_NQR_line_MHz": 0.149}, "H3": {"Vzz_1e21_V_per_m2": 2.59, "asymmetry": 0.08, "isotope": "2H", "quadrupole_coupling_size_MHz": 0.179, "highest_NQR_line_MHz": 0.138}, "H4": {"Vzz_1e21_V_per_m2": 2.8, "asymmetry": 0.03, "isotope": "2H", "quadrupole_coupling_size_MHz": 0.193, "highest_NQR_line_MHz": 0.146}, "H5": {"Vzz_1e21_V_per_m2": 2.56, "asymmetry": 0.03, "isotope": "2H", "quadrupole_coupling_size_MHz": 0.177, "highest_NQR_line_MHz": 0.134}, "H6": {"Vzz_1e21_V_per_m2": 2.71, "asymmetry": 0.03, "isotope": "2H", "quadrupole_coupling_size_MHz": 0.187, "highest_NQR_line_MHz": 0.142}, "H7": {"Vzz_1e21_V_per_m2": 2.75, "asymmetry": 0.04, "isotope": "2H", "quadrupole_coupling_size_MHz": 0.19, "highest_NQR_line_MHz": 0.144}, "N": {"Vzz_1e21_V_per_m2": 0.132, "asymmetry": 0.0, "isotope": "14N", "quadrupole_coupling_size_MHz": 0.065, "highest_NQR_line_MHz": 0.049}, "Br": {"Vzz_1e21_V_per_m2": 0.2, "asymmetry": 0.0, "Vzz_axis": "along c", "isotope": "79Br", "quadrupole_coupling_size_MHz": 1.52, "highest_NQR_line_MHz": 0.76}}}, "ground_state": {"method": "r²SCAN+rVV10", "program": "dft", "energy_above_hull_meV_per_atom": 76, "magnetic_order": "none"}, "notes_on_the_results": {"notes": ["By Löwdin's projections, Br's p orbital along the axis of Vzz holds 1.92 electrons, and the two across it 1.91 each on average. These counts move charge from anions to cations, so they compare only between sites with like neighbours, and to about 0.03 electron. In our tests an imbalance of under 0.2 electron followed the gradient poorly.", "Where the asymmetry is near 1, Vzz's sign and axis say little.", "The remaining notes are on the crystal's structure and ground state.", "Its volume ends 5% smaller than in the measured structure from which it began. The calculation leaves out thermal and zero-point expansion."]}, "run_times": {"this_property": ["r²SCAN+rVV10 single point with electric field gradients (42 atoms, 5×5×5 k-mesh): 11 s on 16 vCPUs (AMD EPYC).", "r²SCAN+rVV10 single point (42 atoms, 5×5×5 k-mesh): 20 s on 16 vCPUs (AMD EPYC).", "Together these used 8.3 vCPU-minutes."]}}